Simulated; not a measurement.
{"formula": "C6H7IN2S", "space_group": "P-1", "property": "Bader charges", "method": {"name": "r²SCAN+rVV10, with Bader's analysis of the density", "program": "our DFT code", "known_error": "In our tests on over 100 crystals, our DFT code's and VASP's mean charges of an element differed by 0.01 e in the median, and by about 0.3 e at most, in perchlorates, where our DFT code's match a calculation with all the electrons."}, "notes": ["Sites are numbered by element in the order of the structure's list, and are given only where an element's atoms differ by 0.05 e or more.", "A Bader charge is not an oxidation state: in a salt it's usually smaller, and in an alloy it also counts how the atoms share the space.", "Our own script averages the atoms' charges, and gives any maximum of the density on a bond between two like atoms of a non-metal or metalloid to those atoms.", "The values leave out spin–orbit coupling.", "The remaining notes are on the crystal's structure and ground state.", "With spin–orbit coupling a gap in r²SCAN+rVV10 is usually too narrow, so it needn't be nearer the real one than the gap without."], "caution": "The crystal's structure or ground state is in some doubt; see the notes after the results.", "structure": {"cell": {"a": 4.339, "b": 8.051, "c": 12.619, "alpha": 101.42, "beta": 95.97, "gamma": 105.86}, "sites": [["C", "2i", 0.0088, 0.3787, 0.3413], ["C", "2i", 0.0335, 0.5735, 0.8396], ["C", "2i", 0.0807, 0.5291, 0.7325], ["C", "2i", 0.1419, 0.2414, 0.3075], ["C", "2i", 0.1812, 0.201, 0.1983], ["C", "2i", 0.2537, 0.1468, 0.3859], ["H", "2i", 0.0263, 0.5898, 0.5743], ["H", "2i", 0.0977, 0.5083, 0.9018], ["H", "2i", 0.1383, 0.2639, 0.05], ["H", "2i", 0.1851, 0.4227, 0.7078], ["H", "2i", 0.1709, 0.9214, 0.2648], ["H", "2i", 0.2911, 0.1013, 0.1636], ["H", "2i", 0.3655, 0.9192, 0.3928], ["N", "2i", 0.0946, 0.2941, 0.1299], ["N", "2i", 0.2706, 0.9865, 0.3437], ["S", "2i", 0.3679, 0.2475, 0.5195], ["I", "2i", 0.4128, 0.208, 0.8919]], "relaxed_in": "r²SCAN+rVV10", "starting_structure": "a measured one from the Crystallography Open Database"}, "values": {"mean_charges_e": {"C": 0.23, "H": 0.28, "N": -1.33, "S": 0.0, "I": -0.69}, "charges_of_unlike_sites_e": {"C1": -0.01, "C2": 0.48, "C3": 0.03, "C4": 0.05, "C5": 0.5, "C6": 0.32, "H1": 0.12, "H2": 0.16, "H3": 0.49, "H4": 0.12, "H5": 0.46, "H6": 0.15, "H7": 0.48, "N1": -1.37, "N2": -1.29}, "mean_basin_volumes_Å3": {"C": 9.8, "H": 4.5, "N": 15.1, "S": 31.6, "I": 52.5}}, "ground_state": {"method": "r²SCAN+rVV10", "program": "our DFT code", "energy_above_hull_meV_per_atom": 190, "magnetic_order": "none"}, "notes_on_the_results": {"notes": ["The remaining notes are on the crystal's structure and ground state.", "In our tests on crystals of molecules, so narrow a gap in r²SCAN+rVV10 was typically 25 to 40% narrower than HSE06's, which may itself be too narrow."]}, "run_times": {"this_property": ["Our DFT code, r²SCAN+rVV10 single point with Bader charges (34 atoms, 112 k-points): 22 s on 16 vCPUs (AMD EPYC)."]}}